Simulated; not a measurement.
{"material": "monolayer MoSSe (Se side down) on Td-WTe₂", "family": "contacts to monolayer semiconductors", "design": {"channel": "Se-down-MoSSe", "contact": "Td-WTe2", "face": null}, "system": "monolayer MoSSe (Se side down) on Td-WTe₂", "channel": "MoSSe (Se side down)", "contact": "Td-WTe₂", "contact_structure": "Td, of 1T′ sheets", "contact_face": "(001)", "method": "One unstrained sheet on a slab of the contact, relaxed in r²SCAN+rVV10 by our DFT code, with 0.1 eV of Gaussian smearing, from a structure that the learned potential PET-MAD had chosen and relaxed. The free sheet's HSE06 band edges, with spin–orbit shifts from r²SCAN in VASP, are placed by the electrostatic potential at the sheet's innermost atoms. The values are the cells' weighted mean.", "check_against_measurements": {"summary": "Against published spectra of 18 monolayers on clean conductors (such as those of Bruix et al.), hole barriers were 0.20 eV off (root mean square, and 0.64 at worst), and the change from one channel to another 0.13 eV off, while three monolayer transistors' electron barriers (Xing et al. and Liu et al.) were 0.16 to 0.63 eV under the calculated ones. The change from one contact to another is much less sure: in those spectra it was 0.23 eV off, no better than predicting no change (0.20), and in devices, mostly of thicker flakes that were calculated as one sheet, it was 0.34 eV off against 0.42, a gain that rests on one laboratory's series, with only 5 of 14 large calculated changes measured at half their size or more. One more measured contact gave no result, as its relaxation didn't settle. A later comparison, with one spectrum each of MoSSe, WSSe, PtTe₂, phosphorene, arsenene and PbI₂ (such as that of Sakano et al.), was worse: their hole barriers were 0.38 eV off (0.73 for phosphorene), and a change of channel 0.41 eV, against 0.73 for predicting none. Beyond those, only the dichalcogenides of Mo and W, PtSe₂, InSe and GaSe were compared. The other properties, the metallic compounds and most of the other contacts weren't.", "properties": {"electron barrier": {"bar": "missed, with an error of 0.23 eV in a change of contact in spectra, against 0.20 for predicting no change, though it met the bar in devices and, over all the spectra, for a change of channel", "least_change_taken_as_resolved": "0.45 eV"}, "hole barrier": {"bar": "missed, with an error of 0.23 eV in a change of contact in spectra, against 0.20 for predicting no change, though it met the bar in devices and, over all the spectra, for a change of channel", "least_change_taken_as_resolved": "0.45 eV"}}, "failed": {"a barrier's change between two contacts, against spectra": "an error in a change of 0.23 eV, against a bar of 0.40 and 0.20 for predicting no change, though it beat that against devices"}}, "limits": "This is an ideal, clean and static contact to an undoped sheet, unlike a metal that is evaporated straight onto one. The free sheet's edges are moved rigidly, which leaves out the contact's screening of the gap and the mixing of their states. Barriers read from transistors can be far lower. Only pure Fe, Co and Ni have spin, and no charge density wave is looked for, though a contact's free top layer can relax into one. The sheet can shift one thin slab's work function by up to about 0.3 eV.", "notes": ["its edges are moved with the potential at its middle, so once carriers enter a band that lies on one side, the barriers can be off by about 0.3 eV"], "definitions": "The electron barrier is the sheet's conduction edge less the Fermi level, and the hole barrier the Fermi level less its valence edge. The spacing is between the two facing planes of atoms. The work of separation parts the two without letting either relax.", "free_sheet": {"structure": "Janus 2H", "lattice_A": [3.237, 3.237], "ionisation_energy_eV": 5.588, "electron_affinity_eV": 3.641}, "values": {"electron_barrier_eV": 0.884, "hole_barrier_eV": 1.064, "work_function_of_slab_underside_eV": 4.436, "vacuum_level_change_on_adding_sheet_eV": 0.832, "rigid_work_of_separation_J_per_m2": 0.276, "spacing_between_outer_planes_A": 3.521}, "cells": [{"contact_thickness": "2 layers", "contact_strains": [0.0312, -0.0386], "area_A2": 108.87, "weight": 1, "values": {"electron_barrier_eV": 0.884, "hole_barrier_eV": 1.064, "work_function_of_slab_underside_eV": 4.436, "vacuum_level_change_on_adding_sheet_eV": 0.832, "rigid_work_of_separation_J_per_m2": 0.276, "spacing_between_outer_planes_A": 3.521}, "largest_force_eV_per_A": 0.021, "structure_from_learned_potential": {"cell_A": [[-6.473, 0.0, 0.0], [0.0, -16.818, 0.0], [0.0, 0.0, 32.561]], "symbols": ["Mo", "S", "Se", "Mo", "S", "Se", "Mo", "S", "Se", "Mo", "S", "Se", "Mo", "S", "Se", "Mo", "S", "Se", "Mo", "S", "Se", "Mo", "S", "Se", "Mo", "S", "Se", "Mo", "S", "Se", "Mo", "S", "Se", "Mo", "S", "Se", "Te", "Te", "Te", "Te", "Te", "Te", "Te", "Te", "Te", "Te", "W", "W", "W", "W", "W", "W", "W", "W", "W", "W", "Te", "Te", "Te", "Te", "Te", "Te", "Te", "Te", "Te", "Te", "Te", "Te", "Te", "Te", "Te", "Te", "Te", "Te", "Te", "Te", "W", "W", "W", "W", "W", "W", "W", "W", "W", "W", "Te", "Te", "Te", "Te", "Te", "Te", "Te", "Te", "Te", "Te"], "positions_A": [[-11.414, -30.649, 24.005], [-11.412, -28.782, 25.536], [-11.408, -28.777, 22.326], [-8.177, -30.648, 24.004], [-8.176, -28.783, 25.535], [-8.17, -28.777, 22.322], [-9.793, -27.846, 24.008], [-9.795, -25.986, 25.549], [-9.795, -25.971, 22.336], [-11.412, -25.043, 24.025], [-11.411, -23.178, 25.56], [-11.404, -23.167, 22.354], [-6.556, -27.846, 24.008], [-6.559, -25.984, 25.548], [-6.56, -25.964, 22.341], [-8.178, -25.042, 24.024], [-8.177, -23.179, 25.561], [-8.173, -23.171, 22.347], [-9.791, -22.238, 24.033], [-9.795, -20.368, 25.56], [-9.794, -20.374, 22.344], [-11.411, -19.439, 24.029], [-11.412, -17.562, 25.548], [-11.408, -17.58, 22.34], [-6.558, -22.243, 24.035], [-6.561, -20.368, 25.558], [-6.56, -20.376, 22.358], [-8.18, -19.435, 24.026], [-8.177, -17.561, 25.548], [-8.171, -17.572, 22.334], [-9.793, -16.634, 24.013], [-9.796, -14.761, 25.536], [-9.797, -14.767, 22.325], [-6.557, -16.635, 24.014], [-6.56, -14.761, 25.537], [-6.558, -14.773, 22.328], [0.561, 0.014, 18.71], [0.585, -3.351, 18.705], [0.557, -6.724, 18.71], [0.574, -10.09, 18.71], [0.568, -13.443, 18.713], [-2.684, -15.126, 18.128], [-2.684, -1.667, 18.13], [-2.683, -5.041, 18.132], [-2.684, -8.399, 18.13], [-2.689, -11.764, 18.128], [-5.22, -15.125, 16.718], [-5.219, -1.665, 16.715], [-5.219, -5.042, 16.717], [-5.22, -8.402, 16.718], [-5.22, -11.766, 16.714], [-1.066, 0.011, 16.54], [-1.064, -3.356, 16.546], [-1.067, -6.723, 16.54], [-1.066, -10.085, 16.543], [-1.066, -13.447, 16.542], [-3.6, 0.014, 15.14], [-3.6, -3.355, 15.146], [-3.601, -6.722, 15.141], [-3.599, -10.084, 15.142], [-3.599, -13.446, 15.14], [-0.38, -15.127, 14.549], [-0.386, -1.675, 14.552], [-0.385, -5.038, 14.552], [-0.382, -8.406, 14.55], [-0.385, -11.767, 14.55], [-4.477, -15.136, 11.167], [-4.477, -1.682, 11.167], [-4.477, -5.046, 11.167], [-4.477, -8.409, 11.167], [-4.477, -11.773, 11.167], [-1.204, 0.0, 10.576], [-1.204, -3.364, 10.576], [-1.204, -6.727, 10.576], [-1.204, -10.091, 10.576], [-1.204, -13.454, 10.576], [-5.113, 0.0, 9.164], [-5.113, -3.364, 9.164], [-5.113, -6.727, 9.164], [-5.113, -10.091, 9.164], [-5.113, -13.454, 9.164], [-2.814, -15.136, 9.0], [-2.814, -1.682, 9.0], [-2.814, -5.046, 9.0], [-2.814, -8.409, 9.0], [-2.814, -11.773, 9.0], [-0.25, -15.136, 7.582], [-0.25, -1.682, 7.582], [-0.25, -5.046, 7.582], [-0.25, -8.409, 7.582], [-0.25, -11.773, 7.582], [-3.445, 0.0, 7.0], [-3.445, -3.364, 7.0], [-3.445, -6.727, 7.0], [-3.445, -10.091, 7.0], [-3.445, -13.454, 7.0]]}, "structure_after_dft": {"cell_A": [[-6.473, 0.0, 0.0], [0.0, -16.818, 0.0], [0.0, 0.0, 32.561]], "symbols": ["Mo", "S", "Se", "Mo", "S", "Se", "Mo", "S", "Se", "Mo", "S", "Se", "Mo", "S", "Se", "Mo", "S", "Se", "Mo", "S", "Se", "Mo", "S", "Se", "Mo", "S", "Se", "Mo", "S", "Se", "Mo", "S", "Se", "Mo", "S", "Se", "Te", "Te", "Te", "Te", "Te", "Te", "Te", "Te", "Te", "Te", "W", "W", "W", "W", "W", "W", "W", "W", "W", "W", "Te", "Te", "Te", "Te", "Te", "Te", "Te", "Te", "Te", "Te", "Te", "Te", "Te", "Te", "Te", "Te", "Te", "Te", "Te", "Te", "W", "W", "W", "W", "W", "W", "W", "W", "W", "W", "Te", "Te", "Te", "Te", "Te", "Te", "Te", "Te", "Te", "Te"], "positions_A": [[-11.414, -30.646, 23.834], [-11.411, -28.783, 25.361], [-11.407, -28.77, 22.145], [-8.177, -30.646, 23.834], [-8.172, -28.784, 25.362], [-8.171, -28.772, 22.141], [-9.79, -27.844, 23.844], [-9.795, -25.994, 25.392], [-9.796, -25.96, 22.171], [-11.41, -25.041, 23.881], [-11.407, -23.182, 25.421], [-11.401, -23.156, 22.214], [-6.556, -27.843, 23.843], [-6.559, -25.99, 25.391], [-6.563, -25.948, 22.186], [-8.181, -25.039, 23.88], [-8.175, -23.184, 25.423], [-8.176, -23.162, 22.199], [-9.788, -22.234, 23.904], [-9.794, -20.362, 25.424], [-9.795, -20.374, 22.198], [-11.41, -19.438, 23.896], [-11.408, -17.55, 25.393], [-11.404, -17.591, 22.183], [-6.558, -22.243, 23.906], [-6.561, -20.364, 25.423], [-6.566, -20.379, 22.227], [-8.182, -19.43, 23.894], [-8.175, -17.547, 25.394], [-8.173, -17.582, 22.172], [-9.79, -16.629, 23.858], [-9.795, -14.75, 25.363], [-9.798, -14.772, 22.144], [-6.555, -16.635, 23.859], [-6.558, -14.754, 25.363], [-6.56, -14.781, 22.154], [0.477, 0.009, 18.659], [0.507, -3.355, 18.651], [0.473, -6.729, 18.659], [0.498, -10.102, 18.658], [0.495, -13.447, 18.658], [-2.817, -15.135, 18.076], [-2.82, -1.674, 18.078], [-2.818, -5.046, 18.082], [-2.816, -8.405, 18.08], [-2.823, -11.772, 18.076], [-5.334, -15.131, 16.667], [-5.333, -1.67, 16.664], [-5.333, -5.047, 16.668], [-5.335, -8.411, 16.671], [-5.331, -11.774, 16.659], [-1.179, 0.008, 16.504], [-1.178, -3.361, 16.513], [-1.18, -6.727, 16.506], [-1.178, -10.09, 16.512], [-1.178, -13.455, 16.509], [-3.691, 0.006, 15.107], [-3.69, -3.362, 15.114], [-3.692, -6.728, 15.112], [-3.689, -10.087, 15.11], [-3.688, -13.454, 15.107], [-0.53, -15.132, 14.509], [-0.537, -1.68, 14.513], [-0.534, -5.042, 14.514], [-0.531, -8.409, 14.514], [-0.54, -11.77, 14.512], [-4.477, -15.136, 11.399], [-4.477, -1.682, 11.399], [-4.477, -5.046, 11.399], [-4.477, -8.409, 11.399], [-4.477, -11.773, 11.399], [-1.204, 0.0, 10.794], [-1.204, -3.364, 10.794], [-1.204, -6.727, 10.794], [-1.204, -10.091, 10.794], [-1.204, -13.454, 10.794], [-5.113, 0.0, 9.403], [-5.113, -3.364, 9.403], [-5.113, -6.727, 9.403], [-5.113, -10.091, 9.403], [-5.113, -13.454, 9.403], [-2.814, -15.136, 9.231], [-2.814, -1.682, 9.231], [-2.814, -5.046, 9.231], [-2.814, -8.409, 9.231], [-2.814, -11.773, 9.231], [-0.25, -15.136, 7.834], [-0.25, -1.682, 7.834], [-0.25, -5.046, 7.834], [-0.25, -8.409, 7.834], [-0.25, -11.773, 7.834], [-3.445, 0.0, 7.237], [-3.445, -3.364, 7.237], [-3.445, -6.727, 7.237], [-3.445, -10.091, 7.237], [-3.445, -13.454, 7.237]]}}], "notes_on_the_results": {"notes": ["the sheet is polar, so its ionisation energy and affinity are those of the side that faces the contact; on the free sheet's far side the vacuum level differs from that side's by +0.74 eV, in r²SCAN"]}, "run_times": ["starting structure from the learned potential PET-MAD (96 atoms): 63 s on 16 vCPUs (AMD EPYC).", "r²SCAN+rVV10 relaxation in our DFT code (96 atoms): 1,825 s on 60 vCPUs (Intel Xeon).", "r²SCAN+rVV10 single point in our DFT code (96 atoms): 142 s on 60 vCPUs (AMD EPYC).", "r²SCAN+rVV10 single points on the whole and its two parts in our DFT code (96 atoms): 205 s on 60 vCPUs (AMD EPYC)."]}